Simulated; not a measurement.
{"formula": "MoCrNiIr", "space_group": "Pmmm", "property": "optical response and colour of a metal", "method": {"name": "r²SCAN", "program": "dft", "known_error": "In our tests on 21 metals, its reflectance near 633 nm missed the measured one by 4 percentage points in the median, but by 19 to 28 in copper, TiN and AuAl₂, and in an earlier test by 38 in VN."}, "notes": ["The spectrum is that of independent particles, without local fields or spin–orbit coupling. The free electrons' damping isn't calculated, but taken as 0.1 eV. The transitions between bands are smeared by 0.1 eV, and their lifetimes, which would smooth peaks and dips, are left out.", "A reflectance is a flat surface's at normal incidence, and the colour is that of its mirror reflection in daylight. They and ε are means over polarisations. The film is free-standing and has that mean ε, and the sunlight is AM1.5G. The sphere is far smaller than the wavelength, and a value for a range is a mean over photon energy.", "These are the figures of the magnetic order that is given, and can change much with that order. The plasma energy and colour can be far off if the moments are false.", "The lowest plasmon is taken as the first energy at which ε₁ rises through zero with an ε₂ under 2, or under 5 if that zero is sharp.", "The remaining notes are on the crystal's structure and ground state.", "r²SCAN puts the magnetic metals Cr, Fe and Co too low in energy beside many of their compounds, so one that has been made can seem unstable, most of all where that element is among its competing phases.", "r²SCAN can give a metal moments that are too large, or that the real one lacks, and can choose the wrong order."], "values": {"unscreened_plasma_energy_of_free_electrons_eV": 5.34, "least_unscreened_plasma_energy_over_polarisations_eV": 4.87, "polarisation_of_plasmon_and_onset": "along c", "lowest_plasmon_eV": null, "interband_onset_eV": null, "reflectance_percent": {"450 nm": 67, "550 nm": 66, "633 nm": 66, "650 nm": 66}, "permittivity_at_633_nm": {"ε1": 0.71, "ε2": 47}, "interband_ε2": {"0.5 eV": 50, "0.75 eV": 49, "1 eV": 43, "1.25 eV": 47, "1.5 eV": 54, "2 eV": 45, "3 eV": 28, "5 eV": 8.8}, "colour_CIELAB": {"L*": 85, "a*": 0, "b*": -1, "C*": 1}, "sunlight_absorbed_by_an_opaque_piece_percent": 34, "daylight_through_a_10_nm_film_percent": 8, "width_of_hyperbolic_range_eV": 0.0, "absorption_of_a_small_sphere_in_water_um2_per_um3": {"400 to 700 nm": 6.9, "700 to 1350 nm": 2.6}, "mean_interband_ε2_from_800_to_2500_nm": 48}, "structure": {"cell": {"a": 3.697, "b": 3.705, "c": 3.826}, "sites": [["Mo", "1a", 0, 0, 0], ["Cr", "1f", 0.5, 0.5, 0], ["Ni", "1d", 0.5, 0, 0.5], ["Ir", "1g", 0, 0.5, 0.5]], "relaxed_in": "r²SCAN", "starting_structure": "a calculated one from the Alexandria database"}, "ground_state": {"method": "r²SCAN", "program": "dft", "energy_above_hull_meV_per_atom": 79, "magnetic_order": "ferrimagnetic"}, "notes_on_the_results": {"notes": ["The free electrons' plasma energy is 5.34 eV (4.9 along a, 5.4 along b and 5.7 along c). The plasmon is given for light polarised along c, where the crystal conducts best. That polarisation's ε₁ first rises through zero at 1.08 eV, but with an ε₂ of 41 that is too damped to count as a plasmon. That polarisation has no plasmon up to 24 eV.", "Up to 8 eV, the mean ε₂ of the transitions between bands has a local peak of 54 at 1.5 eV. For light polarised along c, the ε₂ of the transitions between bands is already over 1 at 0.3 eV, the lowest energy that is looked at, so no onset is given.", "At 633 nm, by axis, ε is 1.0 + 49i along a, −2.0 + 50i along b and 3.1 + 41i along c. Depending on the polarisation, it reflects 67% along a, 68% along b and 64% along c, a contrast of 4 points.", "The absorption of a small sphere of it in water has no strong, clear peak between 0.5 and 5 eV, but rises to 47 μm² per μm³ by 5 eV. The sphere's plasmon needs ε₁ near −3.5 and a small ε₂.", "From 1.86 eV to 2.41 eV, ε₁ is negative for one polarisation and positive for another, and that is the widest of several such stretches. But to count as hyperbolic it has to be larger in size than ε₂ in both, and no such range is 0.05 eV wide. Within that stretch it comes nearest at 1.99 eV, where ε is 0.91 + 48i along a, −2.5 + 49i along b and 2.3 + 41i along c."]}, "run_times": {"this_property": ["r²SCAN single point with independent-particle optics (4 atoms, 4,056 k-points, 2,028-point k-mesh for the optics, 71 bands, k·p interpolation between the k-points, spin-polarised): 56 s on 16 vCPUs (Intel Xeon)."]}}